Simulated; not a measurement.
{"formula": "Zr3InC", "space_group": "Cmcm", "property": "electric field gradients and quadrupole couplings", "method": {"name": "r²SCAN", "program": "dft", "known_error": "In our tests on 74 crystals, 83 quadrupole couplings of various elements lay typically 10% from the measured ones, and within 25% four times in five, though small ones can be far off."}, "notes": ["The gradients are for atoms at rest. Vzz is the tensor's principal value of largest size. A coupling is the size of eQVzz/h, for the isotope's tabulated quadrupole moment Q (Stone, IAEA, INDC(NDS)-0833, 2021). A site's number counts its element's sites in the structure's order.", "Spin–orbit coupling is left out, which can move the gradients at and beside In. In our tests it moved some heavy elements' by next to nothing, and Bi's in Bi₂Se₃ by over half."], "caution": "Some of these results are doubtful; see the notes after them.", "structure": {"cell": {"a": 3.431, "b": 12.003, "c": 9.305}, "sites": [["Zr", "4c", 0, 0.0355, 0.25], ["Zr", "8f", 0, 0.3765, 0.0387], ["In", "4c", 0, 0.7479, 0.25], ["C", "4a", 0, 0, 0]], "relaxed_in": "r²SCAN", "starting_structure": "a calculated one from the Alexandria database"}, "values": {"sites": {"Zr1": {"Vzz_1e21_V_per_m2": 15.5, "asymmetry": 0.47, "isotope": "91Zr", "quadrupole_coupling_size_MHz": 66.1, "highest_NQR_line_MHz": 19.1}, "Zr2": {"Vzz_1e21_V_per_m2": 8.27, "asymmetry": 0.36, "isotope": "91Zr", "quadrupole_coupling_size_MHz": 35.2, "highest_NQR_line_MHz": 10.3}, "In": {"Vzz_1e21_V_per_m2": 16.8, "asymmetry": 0.58, "Vzz_axis": "along a", "isotope": "115In", "quadrupole_coupling_size_MHz": 313, "highest_NQR_line_MHz": 50.7}, "C": {"Vzz_1e21_V_per_m2": 0.41, "asymmetry": 0.08}}}, "ground_state": {"method": "r²SCAN", "program": "dft", "energy_above_hull_meV_per_atom": 0, "magnetic_order": "none"}, "notes_on_the_results": {"notes": ["By Löwdin's projections, In's p orbital along the axis of Vzz holds 0.73 electrons, and the two across it 0.98 each on average. These counts move charge from anions to cations, so they compare only between sites with like neighbours, and to about 0.03 electron. In our tests such counts followed large changes of a gradient, but not always those of about 10%.", "At Zr1, Zr2 and C, a coarser mesh of k-points may change the gradient by up to a quarter, or by 0.04 × 10²¹ V/m² where it is small.", "The remaining notes are on the crystal's structure and ground state.", "Learned potentials relaxed some other structures of this formula and put them higher, and DFT didn't calculate them, so one may still be lower."]}, "run_times": {"this_property": ["r²SCAN single point with electric field gradients, 2 runs (10 atoms): 11 s (960 k-points) and 20 s (2,240 k-points) on 16 vCPUs (AMD EPYC).", "r²SCAN single point (10 atoms, 450 k-points): 32 s on 4 vCPUs (AMD EPYC).", "Together these used 10 vCPU-minutes."]}}